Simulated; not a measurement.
{"formula": "Sr2NpO5(OH)", "space_group": "P1", "property": "Bader charges", "method": {"name": "r²SCAN, with Bader's analysis of the density", "program": "our DFT code", "known_error": "In our tests on over 100 crystals, our DFT code's and VASP's mean charges of an element differed by 0.01 e in the median, and by about 0.3 e at most, in perchlorates, where our DFT code's match a calculation with all the electrons."}, "notes": ["Sites are numbered by element in the order of the structure's list, and are given only where an element's atoms differ by 0.05 e or more.", "A Bader charge is not an oxidation state: in a salt it's usually smaller, and in an alloy it also counts how the atoms share the space.", "Our own script averages the atoms' charges, and gives any maximum of the density on a bond between two like atoms of a non-metal or metalloid to those atoms.", "The values leave out spin–orbit coupling.", "The remaining notes are on the crystal's structure and ground state.", "Where empty 5f levels set the gap, that in r²SCAN can be far narrower than a hybrid functional's, and we haven't tested it against measurement.", "With spin–orbit coupling a gap in r²SCAN is usually too narrow, so it needn't be nearer the real one than the gap without."], "values": {"mean_charges_e": {"Sr": 1.65, "Np": 2.88, "O": -1.13, "H": 0.61}, "charges_of_unlike_sites_e": {"O1": -1.09, "O2": -1.02, "O3": -1.15, "O4": -1.1, "O5": -1.28, "O6": -1.15}, "mean_basin_volumes_Å3": {"Sr": 17.4, "Np": 13.6, "O": 16.2, "H": 1.9}}, "structure": {"cell": {"a": 4.736, "b": 6.139, "c": 6.278, "alpha": 106.01, "beta": 106.05, "gamma": 112}, "sites": [["Sr", "1a", 0, 0, 0], ["Sr", "1a", 0.1212, 0.4147, 0.6512], ["Np", "1a", 0.5611, 0.6912, 0.3125], ["O", "1a", 0.015, 0.9482, 0.3873], ["O", "1a", 0.1232, 0.4652, 0.2736], ["O", "1a", 0.4119, 0.8122, 0.0564], ["O", "1a", 0.4512, 0.3837, 0.0179], ["O", "1a", 0.6436, 0.0335, 0.633], ["O", "1a", 0.7257, 0.6002, 0.5895], ["H", "1a", 0.4255, 0.0278, 0.5912]], "relaxed_in": "r²SCAN", "starting_structure": "a calculated one from the Alexandria database"}, "ground_state": {"method": "r²SCAN", "program": "our DFT code", "energy_above_hull_meV_per_atom": 76, "magnetic_order": "none"}, "run_times": {"this_property": ["Our DFT code, r²SCAN single point with Bader charges (10 atoms, 252 k-points): 7 s on 16 vCPUs (AMD EPYC)."]}}